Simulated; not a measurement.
{"step": "Rh(CO)* → Rh* + CO*", "face": "Rh(211)", "about": "Part of a network of reactions for the thermal atomic layer deposition of Rh on itself. The slab was cut from the crystal at rev-vdW-DF2's lattice (a = 3.811 Å), and is 8.4 Å thick, with its lowest 50% of atoms held. It has (111) terraces three atoms wide, between (100) steps. In rev-vdW-DF2's tests of this slab with Cl, CO and an adatom, a finer k-mesh than the energies' moved an energy of adsorption by up to 0.02 eV (1.3%), a wider cell (where the site was the same) by 0.006 eV (0.4%), and more held layers by 0.03 eV (1.7%), where the percentages are of those energies' mean size. The clean slab has no moment in rev-vdW-DF2, but r²SCAN+rVV10 has a magnetic state that is 2 meV an atom lower, which isn't used.", "method": "Plane-wave PAW DFT in our DFT code. rev-vdW-DF2 made the structures and vibrations, from starts that learned potentials proposed, and r²SCAN+rVV10, optB88-vdW and RPBE are single points on those structures. optB88-vdW is close kin to rev-vdW-DF2, so their agreement shows little, and RPBE has no dispersion, so it binds large fragments too weakly. A star marks what is adsorbed. Each fragment is alone in its cell on a clean face, where a film that grows is crowded and rough. Energies are electronic, with no zero-point energy unless they say so. The slab is Rh72, with its lowest 36 atoms held, in a cell of 1.07 nm² by 25 Å, with a dipole correction. Its k-mesh is 2×2 shifted for structures and 3×3 for energies, which are extrapolated from a Gaussian smearing of 0.2 eV. Each energy had a search for lower electronic states. rev-vdW-DF2's also tested for a magnet, and the other methods have spin only where it found one. Wavenumbers are with the slab held still, so by the reduced mass the stretch of a bond to one of its atoms is too low, by up to about half where that atom is much the lighter. Reactants and products are each at their lowest found, and apart, from runs that aren't among those timed here. Atoms count as bonded within 1.22 times the sum of their covalent radii plus 0.1 Å, and hollows of different stacking aren't told apart.", "search": "The learned potential PET-MAD began 18 scans and 40 guesses with the bonds half made, and refined the lowest, which it also tried at 24 other places. Another learned potential climbed from 32 copies of the lowest tops. DFT tried 3 of the lowest paths, and a lower one may exist. Moves between sites and conformers are taken to be faster than the step. One calculator jumped between all these structures, which is the likely cause of any warning on its trajectory's energy.", "known_errors": ["Against 15 barriers of small molecules on Ru, Rh, Ir and NiAl, derived from measurements (three are those of functionals that match molecular beams, one of them RPBE), the mean absolute error was 0.41 eV (46% of the mean size) in rev-vdW-DF2, 0.50 (55%) in r²SCAN+rVV10, 0.35 (39%) in optB88-vdW and 0.16 (18%) in RPBE. On average rev-vdW-DF2 put the 7 from the gas 0.56 eV (77%) too low, the 5 splittings on the surface 0.29 eV (31%) too low and the 3 recombinations 0.28 eV (22%) too high. In rev-vdW-DF2, 29 differences between them of over 0.2 eV (0.87 on average) were 58% off, and 86% had the right sign. So rev-vdW-DF2 missed our pass mark (0.2 eV and 25%, with differences under 50% off and 85% right in sign). RPBE met it. Trends between faces are barely tested. No measured case had a halogen, a precursor or a large ligand, or was on Mo or a silicide.", "In all 26 whole reactions that were checked against tabulated enthalpies (of metal halides, carbonyls and RuO₄), all four methods put the way from the gaseous precursor to the film too far uphill, by a mean 1.6 to 1.9 eV a molecule (47% to 57% of the mean size). Their spread doesn't show this error, and how it's shared among the steps is unknown.", "A random 162 steps were searched again on PET-MAD alone, about three times as hard and from another seed. In rev-vdW-DF2 its top was over 0.1 eV lower (about 14% of a typical barrier) in 24, and that much higher in 11. Only 10 of the lower ones were converged saddles that lead to the products, and those were at most 0.5 eV lower.", "As a test of the program alone, VASP made r²SCAN+rVV10 single points on the same structures for 1099 steps of smaller fragments without spin. Its barriers differed from our DFT code's by a mean 0.004 eV (0.6% of their mean size), and by at most 0.03."], "outcome": "The top is a saddle that was converged on DFT's forces, with a negative curvature along its mode. DFT relaxations from its two sides gave the structures before and after it. Those could stop at 0.05 eV/Å, so either may be a shelf and no true minimum.", "top_above_the_reactants_eV": {"rev-vdW-DF2": 0.23, "r²SCAN+rVV10": 0.24, "optB88-vdW": 0.19, "RPBE": 0.16, "range": "0.08 eV, 39% of their mean size (0.05 eV without RPBE)"}, "reaction_energy_eV": {"rev-vdW-DF2": -0.03, "r²SCAN+rVV10": -0.03, "optB88-vdW": -0.07, "RPBE": -0.05, "range": "0.04 eV, of values near zero (0.04 eV without RPBE)", "signs": "too near zero to tell"}, "rates": {"about": "By transition-state theory, at kT/h over the highest in free energy of the top and the two sides, with no tunnelling, diffusion or count of equivalent paths. Where two fragments meet, a constant is per site, and is to be multiplied by both coverages. The adsorbate's atoms vibrate harmonically on a rigid slab, with imaginary modes and those under 50 cm⁻¹ raised to that, which understates the entropy of what is loosely bound.", "°C": [200, 300, 400], "forward": {"rev-vdW-DF2_zero_point_change_to_the_top_eV": 0.0, "rev-vdW-DF2_prefactor_over_the_top_at_300_°C_per_s": "8.7e+12", "log10_rate_constant_per_s": {"rev-vdW-DF2": [10.4, 10.9, 11.2], "r²SCAN+rVV10": [10.4, 10.9, 11.2], "optB88-vdW": [10.9, 11.3, 11.5], "RPBE": [11.2, 11.5, 11.7], "range": [0.8, 0.6, 0.5], "range_without_RPBE": [0.5, 0.4, 0.3]}}, "backward": {"rev-vdW-DF2_zero_point_change_to_the_top_eV": -0.01, "rev-vdW-DF2_prefactor_over_the_top_at_300_°C_per_s": "5.0e+12", "log10_rate_constant_per_s": {"rev-vdW-DF2": [9.9, 10.4, 10.8], "r²SCAN+rVV10": [9.9, 10.4, 10.7], "optB88-vdW": [10.0, 10.5, 10.8], "RPBE": [10.5, 10.9, 11.2], "range": [0.6, 0.5, 0.5], "range_without_RPBE": [0.1, 0.1, 0.1]}}}, "in_rev-vdW-DF2": {"apart": {"Rh(CO)*": "Rh to 5 Rh; C to 2 Rh", "Rh*": "Rh to 5 Rh", "CO*": "C to 2 Rh"}, "along_the_path": {"before": {"eV_against_the_top_on_the_structures_mesh": -0.17, "parting_Rh1–C2_Å": 1.99, "bonded": "Rh to 5 Rh; C to 1 Rh"}, "top": {"eV_against_the_top_on_the_structures_mesh": 0.0, "parting_Rh1–C2_Å": 2.53, "bonded": "Rh to 5 Rh; C to 1 Rh"}, "after": {"eV_against_the_top_on_the_structures_mesh": -0.08, "parting_Rh1–C2_Å": 3.3, "bonded": "Rh to 5 Rh; C to 1 Rh"}}, "at_the_top": {"bonds_to_the_slab_Å": {"Rh1–Rh(s)": [2.54, 2.56, 2.63, 2.64, 2.66], "C2–Rh(s)": [1.86]}, "own_bonds_Å": {"Rh1–C2": 2.53, "C2–O3": 1.16}, "bader_charge_e": -0.16, "bader_charges_e": {"Rh1": 0.06, "C2": 0.88, "O3": -1.09}, "work_function_eV": {"clean": 5.15, "with_it": 5.33}, "d_band_centre_of_the_bonded_atoms_when_clean_eV": -1.76, "largest_move_of_a_slab_atom_Å": 0.14, "wavenumbers_cm-1": "118i 31 108 122 160 224 359 422 1921", "structure_Å": "Rh1 0.00 0.00 0.74; C2 -2.13 -0.65 1.96; O3 -2.07 -0.57 3.12; Rh(s) -1.04 0.94 -1.40; Rh(s) 1.08 -0.80 -1.41; Rh(s) 1.39 1.75 -0.66; Rh(s) -2.47 -0.78 0.13; Rh(s) -0.33 -2.51 0.02"}}, "run_times": ["a search for a fragment's poses with the learned potential PET-MAD (75 atoms): 352 s on 16 vCPUs (AMD EPYC).", "a search for a step's saddles with the learned potential PET-MAD (75 atoms): 669 s on 16 vCPUs (Intel Xeon).", "rev-vdW-DF2 search for a saddle and its ends in our DFT code, with the learned potential PET-MAD choosing the steps (75 atoms): 1,003 s on 16 vCPUs (AMD EPYC).", "rev-vdW-DF2 relaxation of a slab in our DFT code (72 atoms): 34 s on 16 vCPUs (AMD EPYC).", "rev-vdW-DF2 single point on a slab in our DFT code, with a search for lower electronic states, 3 runs (72 to 75 atoms): 25 to 440 s each on 16 vCPUs (AMD EPYC).", "r²SCAN+rVV10 single point on a slab in our DFT code, with a search for lower electronic states, 2 runs (72 to 75 atoms): 122 to 194 s each on 16 vCPUs (AMD EPYC).", "optB88-vdW single point on a slab in our DFT code, with a search for lower electronic states, 2 runs (72 to 75 atoms): 38 to 63 s each on 16 vCPUs (AMD EPYC).", "RPBE single point on a slab in our DFT code, with a search for lower electronic states, 2 runs (72 to 75 atoms): 29 to 73 s each on 16 vCPUs (AMD EPYC, Intel Xeon).", "searches for saddles and their ends with a learned potential, and not DFT (75 atoms): 33 s on one shared H100.", "rev-vdW-DF2 force constants of an adsorbate by finite differences in our DFT code (75 atoms): 1,355 s on 16 vCPUs (Intel Xeon)."]}